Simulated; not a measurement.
{"formula": "NaAuBr4·2H2O", "space_group": "Pnma", "property": "one free layer's structure and bands, and the energy to peel it off the crystal", "method": {"name": "r²SCAN+rVV10, with HSE06 for the gap that is marked so", "program": "dft", "known_error": "In our tests its exfoliation energies lay within the wide scatter of measurements for three crystals and 35% under the one measurement for a fourth, the gaps of 11 monolayers were on average a fifth narrower than tunnelling spectra give on a substrate (which itself narrows them), and the ionisation energies of three dichalcogenides were within 0.15 eV of the usual values on a substrate, so that with the narrow gaps their affinities came out 0.4 to 0.6 eV too large, while wide-gap BN's ionisation energy was 1.5 eV too small. Those tests were all without HSE06."}, "notes": ["The layers touch through hydrogen atoms and may be held by hydrogen bonds, which hold none of the crystals in our tests.", "X lies along the layer's a, and Y along its b.", "The layer's other figures leave out spin–orbit coupling.", "The shortest contact between the crystal's layers is H–Br.", "The layer was relaxed with about 14 Å of vacuum between its images, keeping its symmetry, and wasn't tested for distortions or unstable vibrations. Its cell is converged to about 0.3% by its stress, with any steps made between relaxations in fixed cells.", "The space group and the ground state are the bulk crystal's, as are the sizes of the errors in the later notes, though their warnings about the method hold for the layer too.", "The remaining notes are on the crystal's structure and ground state.", "In our tests on compounds of Rh, Ir, Pd, Pt or Au with oxygen or a halogen, the gap in r²SCAN+rVV10 was typically 30 to 50% narrower than HSE06's, which may itself be too wide."], "caution": "Some of these results are doubtful; see the notes after them.", "values": {"exfoliation_energy_meV_per_Å2": 22.7, "exfoliation_energy_meV_per_atom": 62, "layer_band_gap_eV": 1.56, "layer_gap_is_direct": true, "layer_valence_top_at": "Y", "layer_conduction_bottom_at": "Y", "layer_band_gap_hse06_eV": 2.39, "layer_band_gap_with_spin_orbit_eV": 1.52, "layer_ionisation_energy_eV": 6.62, "layer_electron_affinity_eV": 5.07, "layer_magnetic_order": "none", "layer_thickness_between_outermost_nuclei_Å": 5.82, "layer_strain_when_freed_percent": {"least": -3.7, "greatest": 0.8}, "layer_spacing_in_the_crystal_Å": 6.61, "shortest_contact_between_layers_Å": 2.51}, "structure": {"free_layer": {"layer_group_in_its_standard_setting": "p2_1/m11", "cell": {"a": 7.098, "b": 8.937, "gamma": 90.0}, "columns": ["element", "x", "y", "height_Å"], "atoms": [["Na", 0.25, 0.4452, 0.0], ["Na", 0.75, 0.5548, 0.0], ["Au", 0.25, 0.9808, -0.967], ["Au", 0.75, 0.0192, 0.967], ["O", 0.0056, 0.5206, -1.557], ["O", 0.4944, 0.5206, -1.557], ["O", 0.5056, 0.4794, 1.557], ["O", 0.9944, 0.4794, 1.557], ["H", 0.0087, 0.4391, -2.191], ["H", 0.4913, 0.4391, -2.191], ["H", 0.0529, 0.6083, -2.025], ["H", 0.4471, 0.6083, -2.025], ["H", 0.5529, 0.3917, 2.025], ["H", 0.9471, 0.3917, 2.025], ["H", 0.5087, 0.5609, 2.191], ["H", 0.9913, 0.5609, 2.191], ["Br", 0.25, 0.8122, -2.912], ["Br", 0.25, 0.1964, -2.487], ["Br", 0.75, 0.8588, -1.01], ["Br", 0.75, 0.2298, -0.585], ["Br", 0.25, 0.7702, 0.585], ["Br", 0.25, 0.1412, 1.01], ["Br", 0.75, 0.8036, 2.487], ["Br", 0.75, 0.1878, 2.912]], "relaxed_in": "r²SCAN+rVV10"}, "bulk_crystal": {"cell": {"a": 13.219, "b": 7.041, "c": 9.282}, "sites": [["Na", "4c", 0.0111, 0.25, 0.0655], ["Au", "4c", 0.0643, 0.25, 0.5175], ["O", "8d", 0.1149, 0.0008, 0.9687], ["H", "8d", 0.1442, 0.4642, 0.8767], ["H", "8d", 0.172, -0.0419, 0.0258], ["Br", "4c", 0.1741, 0.25, 0.3044], ["Br", "4c", 0.2145, 0.25, 0.6739], ["Br", "4c", 0.412, 0.25, 0.1332], ["Br", "4c", 0.4563, 0.25, 0.7689]], "relaxed_in": "r²SCAN+rVV10", "starting_structure": "a measured one from the Crystallography Open Database"}}, "ground_state": {"method": "r²SCAN+rVV10", "program": "dft", "energy_above_hull_meV_per_atom": 0, "magnetic_order": "none"}, "notes_on_the_results": {"notes": ["Where the edges lie is less sure than the gap, since other valleys may come close.", "In HSE06, by the DFT code, at the same positions and without spin–orbit coupling, the layer's gap is 2.39 eV, direct or nearly so. The crystal's gap in HSE06 is 1.90 eV.", "In the DFT code's r²SCAN+rVV10, the layer's gap is 1.52 eV with spin–orbit coupling and 1.56 eV without."]}, "run_times": {"this_property": ["r²SCAN+rVV10 single point, 9 runs: from 10 s (24 atoms, 12 k-points, cell with vacuum) to 21 s (48 atoms, 24 k-points) on 16 vCPUs (AMD EPYC), summing to 2.5 min.", "r²SCAN+rVV10 single point (24 atoms, 9 k-points, cell with vacuum): 17 s on 4 vCPUs (AMD EPYC).", "r²SCAN+rVV10 relaxation in a fixed cell, 7 runs: from 15 s (24 atoms, 12 k-points, cell with vacuum, 4 steps) to 42 s (48 atoms, 24 k-points, 7 steps) on 16 vCPUs (AMD EPYC), summing to 2.6 min.", "r²SCAN+rVV10 single point with band energies, 6 runs (24 atoms, cell with vacuum): from 17 s (12 k-points, bands at 22 k-points) to 28 s (12 k-points, bands at 55 k-points) on 16 vCPUs (AMD EPYC), summing to 2.1 min.", "HSE06 single point with band energies, 2 runs: 35 s (48 atoms, 12 k-points, bands at 3 k-points) and 48 s (24 atoms, 4 k-points, bands at 2 k-points, cell with vacuum) on 32 vCPUs (AMD EPYC).", "r²SCAN+rVV10+SOC single point with band energies (24 atoms, 9 k-points, bands at 12 k-points, cell with vacuum): 31 s on 16 vCPUs (AMD EPYC).", "Together these used 2.8 vCPU-hours."]}}